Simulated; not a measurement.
{"formula": "Ga3AlP4", "space_group": "P-43m", "property": "surface energy and band edges", "of": {"face": "(1 0 0)", "termination": "half a plane of Ga, with 2 P at 1.36 Å beneath it as cut"}, "method": {"name": "r²SCAN on a slab, with HSE06 for the band edges that are marked so", "program": "dft", "known_error": "In our tests on ten faces, ionisation energies were on average 0.4 eV off in HSE06 and 0.8 in r²SCAN, and up to 1.1 and 1.7 too low (MgO), and seven faces' affinities 0.3 and 0.4 eV off on average, and up to 0.9 and 1.2; the surface energy is untested."}, "notes": ["The band edges are the crystal's own, and leave out the face's states in the gap.", "The cut leaves half of one plane on each side, and a face that ends in a whole plane can have very different values.", "The cut breaks 13.4 Ga–P (2.36 Å) bonds per nm², for the two new faces together.", "The slab is bare and stoichiometric. A learned potential (PET-OMat) chose its cut and starting positions, from which r²SCAN relaxed it, with its middle held. A reconstruction may have been missed.", "The remaining notes are on the crystal's structure and ground state.", "The gap in r²SCAN is typically 20 to 30% too narrow, by our tests."], "caution": "Some of these results are doubtful; see the notes after them.", "structure": {"cell": {"a": 5.46}, "sites": [["Ga", "3c", 0, 0.5, 0.5], ["Al", "1a", 0, 0, 0], ["P", "4e", 0.25, 0.25, 0.25]], "relaxed_in": "r²SCAN", "starting_structure": "an ordered model of a disordered alloy, made by putting other elements into a structure from the Materials Project or the Crystallography Open Database and relaxing it with the learned potential PET-OMat", "slab": {"atoms": 32, "thickness_A": 21.8, "surface_cell": {"a": 5.46, "b": 5.46, "gamma": 90.0}}}, "values": {"surface_energy_J_per_m2": 1.24, "ionisation_energy_eV": 5.23, "electron_affinity_eV": 3.35, "ionisation_energy_hse06_eV": 5.43, "electron_affinity_hse06_eV": 3.14, "gap_at_face_eV": 1.25, "empty_surface_states_below_conduction_bottom_eV": 0.63, "tensile_surface_stress_averaged_over_directions_N_per_m": -0.2, "outer_atoms_move_out_from_slab_middle_A": {"Ga": -1.09}}, "ground_state": {"method": "r²SCAN", "program": "dft", "energy_above_hull_meV_per_atom": 3, "magnetic_order": "none"}, "notes_on_the_results": {"notes": ["Relaxing moves Ga atoms by up to 1.1 Å, so the values are of a face that has rearranged, and may no longer end as it was cut."]}, "run_times": {"this_property": ["The learned potential PET-OMat, first guess at the structure, which DFT may not use (8 atoms): 8 s on 4 vCPUs (AMD EPYC).", "The learned potential PET-OMat, screening and relaxations of candidate slabs, 3 runs (at most 128 atoms): from 61 s (1 face) to 2.3 min (9 faces) on 16 vCPUs, summing to 4.5 min.", "r²SCAN single point, 5 runs (cell with vacuum): from 15 s (40 atoms, 12 k-points) to 60 s (128 atoms, 4 k-points) on 16 vCPUs (AMD EPYC), summing to 2.4 min.", "r²SCAN single point, 8 runs: from 6 s (8 atoms, 80 k-points) to 21 s (24 atoms, 12 k-points, cell with vacuum) on 4 vCPUs (AMD EPYC), summing to 1.8 min.", "r²SCAN relaxation in a fixed cell, 6 runs (cell with vacuum): from 8 s (24 atoms, 9 k-points, 4 steps) to 2.4 min (128 atoms, 4 k-points, 7 steps) on 16 vCPUs (AMD EPYC), summing to 4.3 min.", "r²SCAN single point with band energies, 3 runs (cell with vacuum): from 20 s (32 atoms, 16 k-points, bands at 20 k-points) to 3.2 min (128 atoms, 4 k-points, bands at 12 k-points) on 16 vCPUs (AMD EPYC), summing to 4.2 min.", "r²SCAN single point with band energies (8 atoms, 54 k-points, bands at 1 k-point): 5 s on 4 vCPUs (AMD EPYC).", "HSE06 single point with band energies (8 atoms, 54 k-points, bands at 2 k-points): 10 s on 16 vCPUs (AMD EPYC).", "HSE06 single point, 3 runs (cell with vacuum): from 1.7 min (24 atoms, 9 k-points) to 30 min (80 atoms, 2 k-points) on 16 vCPUs (AMD EPYC), summing to 34 min.", "Together these used 13 vCPU-hours.", "These runs were for 3 cuts of its faces together."]}}